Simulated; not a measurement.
{"formula": "CaYNi2Ge4", "space_group": "Amm2", "property": "Bader charges", "method": {"name": "r²SCAN, with Bader's analysis of the density", "program": "our DFT code", "known_error": "In our tests on over 100 crystals, our DFT code's and VASP's mean charges of an element differed by 0.01 e in the median, and by about 0.3 e at most, in perchlorates, where our DFT code's match a calculation with all the electrons."}, "notes": ["Sites are numbered by element in the order of the structure's list, and are given only where an element's atoms differ by 0.05 e or more.", "A Bader charge is not an oxidation state: in a salt it's usually smaller, and in an alloy it also counts how the atoms share the space.", "Our own script averages the atoms' charges, and gives any maximum of the density on a bond between two like atoms of a non-metal or metalloid to those atoms.", "Electrons between the atoms, as in an electride, count as an atom's unless the density has a maximum there."], "values": {"mean_charges_e": {"Ca": 1.39, "Y": 1.72, "Ni": -0.56, "Ge": -0.5}, "charges_of_unlike_sites_e": {"Ni1": -0.61, "Ni2": -0.5, "Ge1": -0.23, "Ge2": -0.79, "Ge3": -0.75, "Ge4": -0.23}, "mean_basin_volumes_Å3": {"Ca": 13.4, "Y": 15.8, "Ni": 15.0, "Ge": 21.0}}, "structure": {"cell": {"a": 4.069, "b": 4.142, "c": 16.973}, "sites": [["Ca", "2a", 0, 0, 0], ["Y", "2b", 0.5, 0, 0.2183], ["Ni", "2a", 0, 0, 0.7843], ["Ni", "2b", 0.5, 0, 0.4271], ["Ge", "2a", 0, 0, 0.3573], ["Ge", "2a", 0, 0, 0.6501], ["Ge", "2b", 0.5, 0, 0.5643], ["Ge", "2b", 0.5, 0, 0.8565]], "relaxed_in": "r²SCAN", "starting_structure": "a calculated one from the Open Quantum Materials Database"}, "ground_state": {"method": "r²SCAN", "program": "our DFT code", "energy_above_hull_meV_per_atom": 0, "magnetic_order": "none"}, "run_times": {"this_property": ["Our DFT code, r²SCAN single point with Bader charges (8 atoms, 576 k-points): 46 s on 4 vCPUs (AMD EPYC)."]}}